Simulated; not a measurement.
{"formula": "C18H10S2", "space_group": "P2_1/c", "property": "refractive index and optical absorption", "method": {"name": "r²SCAN+rVV10 by independent particles, moved to HSE06's gap, without excitons, local fields, phonons or spin–orbit coupling", "program": "dft", "known_error": "In our tests on three crystals of molecules or rare-gas atoms the refractive index was 6 to 9% too high, partly because their relaxed cells are denser than the measured ones."}, "notes": ["Local fields, which are strong in a molecule or a molecular ion, would lower the index most along its bonds, and can halve the birefringence.", "The onsets rest on HSE06's gap, which is too narrow in such crystals, and leave out excitons, which lower a real edge and so take back much of that error, or reverse it. In our two tests, that gap lay 0.3 and 0.4 eV above the measured edge of absorption.", "Coordinates of k are in the reciprocal axes of the conventional cell.", "The remaining notes are on the crystal's structure and ground state.", "In a crystal of molecules, the gap in r²SCAN+rVV10 was typically 35 to 45% narrower than by G₀W₀ in our tests."], "structure": {"cell": {"a": 9.395, "b": 5.844, "c": 13.087, "beta": 121.54}, "sites": [["C", "4e", 0.0319, 0.2028, 0.0694], ["C", "4e", 0.083, 0.5412, 0.4389], ["C", "4e", 0.1129, 0.1598, 0.0082], ["C", "4e", 0.1805, 0.5454, 0.3828], ["C", "4e", 0.184, 0.7114, 0.3072], ["C", "4e", 0.2816, 0.1509, 0.9105], ["C", "4e", 0.2887, 0.6829, 0.2632], ["C", "4e", 0.3885, 0.1791, 0.8677], ["C", "4e", 0.3919, 0.0097, 0.7947], ["H", "4e", 0.0566, 0.1428, 0.6221], ["H", "4e", 0.1051, 0.6386, 0.7834], ["H", "4e", 0.289, 0.6893, 0.7033], ["H", "4e", 0.4678, 0.1711, 0.3914], ["H", "4e", 0.4748, 0.0279, 0.761], ["S", "4e", 0.2571, 0.1598, 0.503]], "relaxed_in": "r²SCAN+rVV10", "starting_structure": "a measured one from the Crystallography Open Database"}, "values": {"refractive_index_at_long_wavelengths": 2.07, "electronic_permittivity": 4.28, "refractive_index_at_589_nm": 2.21, "refractive_index_at_589_nm_by_polarisation": {"at 56° from c": 1.77, "along b": 2.12, "at 25° from a": 2.65}, "birefringence_at_long_wavelengths": 0.701, "birefringence_at_589_nm": 0.882, "abbe_number": 8.9, "onset_of_direct_absorption_at_1_per_μm_eV": 3.07, "onset_above_band_gap_eV": 0.1, "onset_of_direct_absorption_at_10_per_μm_eV": 3.3, "direct_absorption_at_589_nm_per_μm": 0, "efficiency_of_an_ideal_solar_cell_0.5_μm_thick_by_direct_absorption_percent": 3.6}, "ground_state": {"method": "r²SCAN+rVV10", "program": "dft", "energy_above_hull_meV_per_atom": 144, "magnetic_order": "none"}, "notes_on_the_results": {"notes": ["Every transition is moved up by 0.60 eV, which makes the least direct gap 3.05 eV, as in HSE06. The band gap in HSE06 is 2.96 eV, and without phonons nothing is absorbed between the two.", "The transition across r²SCAN+rVV10's least direct gap, at the zone-boundary point k = (0.5, 0, 0), is weak: its Kane energy 2|p|²/m is 0.46 eV, as a mean over polarisations. The first transition at that point whose mean Kane energy is 1 eV or more lies 0.81 eV higher.", "Some polarisation reaches 1 per μm at 3.05 eV, and at 3.30 eV all of them do, a spread of 0.25 eV. The first polarisation lies along a and the last at 21° from c, 81° apart.", "Up to 10 eV, the mean ε₂, smoothed by 0.1 eV, has 5 peaks, of which the lowest in energy and the most prominent are 9.3 at 3.9 eV, 4.5 at 4.4 eV, 3.5 at 5.7 eV and 1.9 at 6.7 eV.", "Sunlight (AM1.5G) offers 2.1 mA/cm² above the band gap of 2.96 eV, of which a film 500 nm thick on a mirror, with no reflection at its front, absorbs 1.5 by direct transitions. With only the radiative loss of a perfect absorber with that gap, a film's efficiency would be 3.6%."]}, "run_times": {"this_property": ["HSE06 single point with band energies (60 atoms, 18 k-points, bands at 6 k-points): 51 s on 32 vCPUs (Intel Xeon).", "r²SCAN+rVV10 single point with independent-particle optics (60 atoms, 32 k-points, 16-point k-mesh for the optics, 241 bands, k·p interpolation between the k-points): 54 s on 16 vCPUs (Intel Xeon).", "r²SCAN+rVV10 single point with independent-particle optics (60 atoms, 32 k-points, 1 k-point for the optics, 78 empty bands): 14 s on 16 vCPUs (AMD EPYC).", "Together these used 45 vCPU-minutes."]}}